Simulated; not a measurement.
{"formula": "NaCeP2Se6", "space_group": "P2_1/c", "property": "the f ion's valence, multiplet and levels, and the gap that they leave", "method": {"name": "the Hubbard-I limit, starting from the crystal as relaxed in r²SCAN+rVV10", "program": "Elk 10.2.4; Quantum ESPRESSO 7.5 for the free ion's tabulated level and orbital", "run_in": "PBEsol", "as_run": ["Hubbard-I limit, from all-electron PBEsol without spin in Elk, with Ce's 4f electrons held in its core. The model omits their mixing with the bands, and their crystal field. The count is changed on every Ce at once, so a dilute one's levels may differ."], "by_quantity": ["band gap: PBEsol with Hubbard-I f levels; probably, if the other bands' is wider than in PBEsol", "effective moment of the f ion: the free ion's multiplets, at 300 K", "position of the lowest empty 4f level, valence of the f ion: Hubbard-I limit"], "in_general": "All-electron PBEsol holds the f electrons in the core. Half an electron more or fewer gives the energy to gain or lose one. The free ion's multiplets are added, scaled to the lanthanides' measured spectra and ionisation energies (NIST). Mixing, crystal field and relaxation are left out. The loss energy is within 0.4 eV of EuO's and Ce₂O₃'s measured gaps, the gain energy 1 eV under Eu₂O₃'s (arXiv:1203.6771, cond-mat/0503667). Elk gives the crystal's levels, Quantum ESPRESSO the free ion's level and orbital, and TRIQS its multiplets. Our own scripts integrate the orbital's repulsion, add these up and choose the valence.", "caveats": ["PBEsol puts the filled bands too high.", "The f level, and any gap that it sets, moves by about 0.3 eV with the size of the sphere in which the f electrons are held."]}, "notes": ["Hubbard-I limit, from all-electron PBEsol without spin in Elk, with Ce's 4f electrons held in its core. The model omits their mixing with the bands, and their crystal field. The count is changed on every Ce at once, so a dilute one's levels may differ."], "values": {"f_ion's_valence_in_the_Hubbard-I_limit": 3, "energy_to_lift_an_f_electron_into_the_empty_bands_in_the_Hubbard-I_limit_in_eV": 3.4, "energy_to_bring_an_electron_from_the_filled_bands_into_the_f_shell_in_the_Hubbard-I_limit_in_eV": 4.4, "gap_in_the_Hubbard-I_limit_where_it_is_zero_or_a_4f_level_sets_it_in_eV": "3.4 (probably, if the other bands' is wider than in PBEsol)", "PBEsol_gap_of_the_bands_other_than_f_at_the_valence_in_the_Hubbard-I_limit_in_eV": 2.0, "free_f_ion's_effective_moment_at_300_K_in_μB": 2.6}, "structure": {"cell": {"a": 12.112, "b": 7.681, "c": 11.686, "beta": 111.77}, "sites": [["Na", "4e", 0.1426, 0.1097, 0.3767], ["Ce", "4e", 0.3422, 0.6075, 0.5877], ["P", "4e", 0.1918, 0.6125, 0.2465], ["P", "4e", 0.3187, 0.0996, 0.7479], ["Se", "4e", 0.0833, 0.5015, 0.3392], ["Se", "4e", 0.1123, 0.7, 0.0557], ["Se", "4e", 0.2042, 0.2065, 0.1257], ["Se", "4e", 0.3079, 0.6785, 0.8525], ["Se", "4e", 0.4054, 0.1957, 0.9374], ["Se", "4e", 0.4488, 0.5261, 0.183]], "relaxed_in": "r²SCAN+rVV10", "starting_structure": "a measured one from the Crystallography Open Database"}, "notes_on_the_results": {"notes": ["Ce is trivalent here, with one 4f electron. For each Ce, it would cost 3.4 eV to lift one into the empty bands and 4.4 eV to bring one in from the filled bands.", "With trivalent Ce, the other bands have a gap of 2.0 eV, which PBEsol usually makes 1 to 2 eV too small. PBEsol puts the filled bands too high. With Eu³⁺ filling the cells of 15 hosts, the cost of gaining an electron came out 0.2 to 2 eV under the peak of its charge-transfer absorption in them (Dorenbos, J. Mater. Chem. C 11, 8129, 2023), and least so beside Ti, V or S. Since the other bands' true gap is wider, the smallest is probably that from 4f to the empty bands, here 3.4 eV.", "The cost of lifting an electron can lie well above the absorption edge where the empty bands are another cation's, and in some compounds of Ce and Pr.", "Before rounding, the two costs add up to 7.8 eV. Of that, 2.0 eV is the bands' gap, and −0.7 eV comes from Hund's rules and spin–orbit coupling. The other 6.5 eV is mostly the screened repulsion U between evenly spread 4f electrons, and partly the Fermi level's shift as the other bands fill or empty.", "The free ion's ground multiplet is ²F5/2, with g = 0.86 and a saturated moment of 2.1 μB, and the next lies 275 meV higher. Its effective moment at 300 K is 2.6 μB.", "Leaving the ion in an excited multiplet gives further strong peaks, which cost up to 2.2 eV more in inverse photoemission."], "on_the_method": {"caveats": ["Since the other bands' true gap is wider, the smallest is probably that from 4f to the empty bands, here 3.4 eV."]}}, "run_times": {"this_calculation": ["Elk, PBEsol all-electron ground state with f electrons in the core, 3 runs (40 atoms): 57 to 77 min each on 16 vCPUs (Intel Xeon), summing to 3.5 h."]}}